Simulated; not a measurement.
{"formula": "Mn4Rh4Pt5", "space_group": "I4/m", "property": "magnetic ground state among collinear orders", "method": {"name": "r²SCAN", "program": "dft", "known_error": "On metals of V to Ni other than oxides and halides in our tests, it told rightly whether a magnet has a net moment or is an antiferromagnet in 82 of 96, made strong magnets' net moments 14% too large on average, and gave moments to 13 of 22 that have no magnetic order. Its competing phases and elements may have used any of our builds. Put on one zero, their energies agreed within 0.13 meV per atom in nine of ten, but about one magnetic run in fifty ended in another state."}, "notes": ["The moments are spins alone, and a site's is that within a sphere whose radius is about 0.4 of its atom's shortest bond.", "A label such as Pt1 counts that element's sites, in the structure's order.", "The values with spin–orbit coupling rest on a further run, with no atom moved and the spins started along c. All the others leave it out.", "Plain r²SCAN's moments in the antiferromagnetic metals that we tested were about right where the measured ones are large, but 1 to 2 μB too high where those are about 2 μB or less. Plain r²SCAN also gives moments, small or large, to many metals that have no magnetic order."], "caution": "Some of these results are doubtful; see the notes after them.", "values": {"magnetic_order": "antiferromagnetic", "kind_of_order_is_decided_in_this_method": true, "net_moment_μB_per_formula_unit": 0.0, "site_moments_μB": {"Mn": [3.92, -3.92], "Rh": [0.06, -0.06], "Pt1": [0.18, -0.18], "Pt2": [0.18, -0.18]}, "with_spin_orbit": {"sizes_of_spin_moments_μB": {"Mn": 3.9, "Pt": 0.17}}, "without_it_on_the_same_k_points": {"sizes_of_spin_moments_μB": {"Mn": 3.92, "Pt": 0.18}}, "list_of_orders": [{"order": "the ground state's order (spins opposed in all of the Mn–Mn pairs at 2.87 Å and none at 3.80 Å)", "energy_meV_per_magnetic_atom": -105}, {"order": "spins opposed in all of the Mn–Mn pairs at 2.87 Å and half at 3.80 Å", "energy_meV_per_magnetic_atom": -80}, {"order": "spins opposed in all of the Mn–Mn pairs at 2.87 Å and all at 3.80 Å", "energy_meV_per_magnetic_atom": -76}, {"order": "spins opposed in half of the Mn–Mn pairs at 2.87 Å and none at 3.80 Å", "energy_meV_per_magnetic_atom": -73}, {"order": "parallel spins", "energy_meV_per_magnetic_atom": 0}]}, "structure": {"cell": {"a": 9.834, "c": 3.877}, "sites": [["Mn", "8h", 0.15, 0.232, 0], ["Rh", "8h", 0.0763, 0.6132, 0], ["Pt", "2a", 0, 0, 0], ["Pt", "8h", 0.304, 0.4559, 0]], "relaxed_in": "r²SCAN", "starting_structure": "a calculated one from the Alexandria database"}, "ground_state": {"method": "r²SCAN", "program": "dft", "energy_above_hull_meV_per_atom": 69}, "notes_on_the_results": {"notes": ["By their coarse meshes of k-points, the list's energies can be several meV off.", "Spins are opposed in all of the Mn–Mn pairs at 2.78 Å and in none at 3.84 Å. The spins form alternating (001) layers, 1.9 Å apart.", "This is the lowest state found from ten collinear starts. The list's distances and energies, per Mn, are from rougher runs with fewer k-points, on the structure relaxed from parallel spins. With the two compared states relaxed and with the full k-points, this state lies 121 meV per Mn below parallel spins. The list leaves out further states, from −60 up."]}}